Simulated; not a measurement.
{"formula": "SrLaGa3O7", "space_group": "Cmm2", "property": "point defect", "of": {"defect": "Si on Ga's site", "site": ["Ga", "4d", 0.144, 0, 0.4751]}, "method": {"name": "r²SCAN supercell at one k-point, searched from several starting structures in PBEsol, corrected for its size, and set against HSE06's band edges", "program": "VASP 6.6.1, with our DFT code for the band edges and the permittivity, and pydefect 0.10.1 for the correction"}, "notes": ["The remaining notes are on the crystal's structure and ground state.", "The gap in r²SCAN is typically 20 to 30% too narrow, by our tests."], "caution": "Some of these results are doubtful; see the notes after them.", "values": {"host_band_gap_eV": 5.04, "stable_charges": [1, -1], "further_charges_may_be_stable": true, "transition_levels": [{"charges": "+1/-1", "above_valence_band_eV": 4.63, "below_conduction_band_eV": 0.41}], "formation_energy_with_fermi_level_at_valence_band_top_eV": {"+1": -3.48, "-1": 5.79}, "formation_energy_with_fermi_level_in_mid_gap_eV": -0.95, "growth_for_these_energies": {"favours_the_defect": "most", "chemical_potentials_from_elements_at_0_K_eV": {"Si": -2.85, "Ga": 0.0}, "in_equilibrium_with": ["solid GaO from our own calculations", "solid Sr₂Ga₂SiO₇ (structure by analogy)", "solid SrLa₄Si₃O₁₃ from the Materials Project"]}}, "structure": {"cell": {"a": 11.395, "b": 11.372, "c": 5.336}, "sites": [["Sr", "4e", 0, 0.1616, 0], ["La", "4d", 0.3364, 0, 0.0173], ["Ga", "4c", 0.25, 0.25, 0.51], ["Ga", "4d", 0.144, 0, 0.4751], ["Ga", "4e", 0, 0.3565, 0.5426], ["O", "2a", 0, 0, 0.3273], ["O", "2b", 0, 0.5, 0.7067], ["O", "4d", 0.1485, 0, 0.8119], ["O", "4e", 0, 0.3683, 0.205], ["O", "8f", 0.1264, 0.2918, 0.7114], ["O", "8f", 0.2158, 0.1241, 0.305]], "relaxed_in": "r²SCAN", "starting_structure": "a calculated one from the Alexandria database"}, "ground_state": {"method": "r²SCAN", "program": "our DFT code", "energy_above_hull_meV_per_atom": 0, "magnetic_order": "none"}, "notes_on_the_results": {"notes": ["Charges from +1 to −1 were calculated, in a supercell of 48 atoms whose images lie 9.7 Å apart. There, at one mean-value k-point, away from Γ, VASP relaxed 14 defect structures with PBEsol, and then, with r²SCAN, the best at each charge that the defect held. A relaxation stops, often at its first step in the second functional, once it is predicted to gain under 4 meV more in the first or 8 meV in the second, and that gain is counted. One that runs out of steps may have up to 50 meV left. The size correction (after Kumagai and Oba) uses a static permittivity of 9.1 to 14.4 by axis. Of three sites it is on the one that is lowest at a charge of +1, by 0.07 and 0.11 eV in PBEsol. Its other charges were started only there, and on another site its levels may differ.", "Aligned by the mean electrostatic potential, HSE06's valence-band top lies 0.75 eV below r²SCAN's, and its conduction-band bottom 0.33 eV above r²SCAN's, whose gap is 3.97 eV with the supercell's settings. Unless it is said below, a deep level stays put while those edges move, so its depth changes by that edge's shift.", "The level (+1/−1) takes more than one electron at once, but there the charge 0 lies 0.04 eV higher with its electron self-trapped (and its self-interaction taken out), so near that a negative U isn't shown.", "At a charge of +1, it has 4 O at 1.61 to 1.66 Å, where Ga had 4 O at 1.80 to 1.87 Å. At a charge of −1, it has 4 O at 1.62 to 1.66 Å, where Ga had 4 O at 1.80 to 1.87 Å, and one O atom has moved 1.0 Å off its site.", "The following capture's numbers are only for information, and aren't settled, since one of its two states is never stable. At a charge of 0 the defect can capture a hole from the valence-band top, which frees 4.68 eV. The atoms then move, by 3.5 amu^½ Å in mass-weighted distance, and give 1.74 eV to phonons, so the emission peaks at 2.94 eV. Of that relaxation, 0.38 eV is the correction for the cell's size, mostly for the ions' polarisation beyond it. The motion and its forces are only those within the cell. By the forces that set off that motion, the phonons' mean energy is 50 meV, and so the Huang–Rhys factor is 34. That makes the band 0.70 eV wide at half its height in the cold, and 0.80 eV at 300 K. The two states' parabolas cross 1.2 eV up, which is the classical barrier to capture without light. Any error in HSE06's gap passes into these energies. This capture is at the level (+1/0), 4.68 eV above the valence-band top and 0.37 eV below the conduction-band bottom. That isn't among the levels above, since the state at a charge of 0 misses being stable by 0.04 eV where it comes nearest. In that state the electron traps itself. 34% of its orbital is on one Ga, with 43% in all on three O nearby. The Ga's 4 bonds to O, of 1.81 to 1.86 Å, lengthen by between 0.09 and 0.13 Å. The Ga moves 0.32 Å relative to those neighbours.", "With the Fermi level at the valence-band top, the formation energy is 1.20 eV at a charge of 0. By these runs that charge is never stable.", "O₂ is taken as no richer than at 1000 K and 1 bar, and all else is at 0 K. With the Fermi level less than 3.48 eV above the valence-band top its energy is below zero, so it would form until it had pushed the Fermi level back.", "Only the nearest neighbours are listed, so longer bonds may be left out. HSE06 often makes so wide a gap too narrow, by a few tenths of an eV or, in the widest, by over 2 eV, so levels may lie further from one edge or both than is given, and one just inside the true gap may be missed. The edges' error also passes into the formation energies of charged states, and of those with a shallow or localised carrier."], "on_the_method": {"known_error": "Twenty donors' levels were 0.15 eV from measured ones on average, but the seven deeper than 0.1 eV were 0.4 off and the worst 1.4; formation energies were 0.5 eV off for Schottky and Frenkel pairs, nearly all in halides, and a like calculation of neutral oxygen vacancies was 0.8 eV off."}}, "run_times": {"this_property": ["Our DFT code, r²SCAN single point (24 atoms, 24 k-points): 16 s on 4 vCPUs (AMD EPYC).", "Our DFT code, HSE06 single point with band energies (24 atoms, 16 k-points, bands at 1 k-point): 93 s on 16 vCPUs (AMD EPYC).", "Our DFT code, r²SCAN single point with band energies (24 atoms, 54 k-points, bands at 4 k-points): 26 s on 4 vCPUs (AMD EPYC).", "Our DFT code, r²SCAN DFPT Γ-point phonons, permittivity and Born charges with their ground state (24 atoms, 24 k-points, further k-points of its own for the field's response): 74 s on 16 vCPUs (AMD EPYC).", "pydefect, finite-size charge corrections, 18 runs: 2 to 3 s each on 4 vCPUs, summing to 40 s.", "Its runs, timed or not, include those on the perfect crystal, and any on an element, but not those behind its hull of competing phases."]}}